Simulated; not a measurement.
{"kind": "a ferroelectric domain wall in a random alloy", "material": "Al₀.₆₆₇Ga₀.₃₃₃N", "phase": "wurtzite (P6₃mc), whose non-polar parent has flat hexagonal layers. That phase is assumed, and needn't be the stable one, nor switch in practice", "condition": "on its own relaxed lattice", "wall": "180° wall on (10-10), the zigzag inversion boundary IDB*", "method": "Plane-wave PAW DFT at 0 K, with no applied field and no zero-point energy, in the DFT code, whose builds are named with the runs below. The main method is r²SCAN+rVV10, on whose forces the structures were relaxed. The periodic cell has 216 sites and two walls, and is 24 Å long. It holds one random arrangement (number 1), with the guests spread evenly over the planes, and its lattice is the single domain's, relaxed in the host's shape. The wall's energy is the mean of four walls, from two cells in which the domains have changed places, so that the alloy's local preference for either domain cancels. One wall was then put at four places, 2.7 Å apart, which climbing elastic bands join, with the wall held flat, so that all the rows of atoms in one plane reverse together. A wall that moves row by row meets lower barriers. The learned potential PET-MAD proposed starts and steps. It relaxed 6 shaken copies of each single domain, 11 of each place of the wall and several starting paths for each band, and DFT tried the lowest. A copy of a single domain in which a row had reversed wasn't counted, though in a rich alloy one can be lower. The values in r²SCAN, PBEsol, LDA and HSE06 are single points on the main method's structures, stretched as each one's lattice of the pure host is, which tend to agree better than separate relaxations would. In a rich alloy the pure host's stretch leaves the other methods under stress. The DFT code's energies are on a shifted 2×2×1 k-mesh, at a cutoff of 540 eV (510 in HSE06). Its search for lower electronic states was on for each of those points, which were closed shells, without spin.", "numerical_checks": "One arrangement in a small cell is only a sample. Along one series of AlScN the wall's energy strayed from a smooth trend by up to about 20%. Barriers hold only for the cell that is named, since in AlN eight lone defects' effects on one changed by 100% of their mean size, on average, in a cell of twice the area.", "series": ["The 180° wall on (10-10), the zigzag inversion boundary IDB*, in AlN alloyed with Ga, in arrangement 1, changing the share of its Al that is replaced", "The 180° wall on (10-10), the zigzag inversion boundary IDB*, in AlN with about 33% of its Al replaced, in arrangement 1, changing the guests"], "lab_check": "No measured barrier or binding energy was found, nor any directly measured wall energy, so those are unchecked. The main method met five of six marks on walls' structure and gap, which were set beforehand. At GaN's (10-10) wall one domain's Ga layers lie 7.5 pm along c from the other's N layers, against a measured 8 ± 1 (7% less), and the wall expands by 4.7 pm, against 0 ± 4, which is the miss (1.7% of the planes' spacing; Labat et al., doi:10.1021/acsnano.5b03857). That plane is lower than (11-20), as is seen. The gap there is unchanged within 0.4%, where luminescence suggests a fall of 0.55% (arXiv:1607.04036). That met its mark only barely, so small changes of a gap shouldn't be trusted. In GaN with 31% Sc, the steps between facing columns are 2% larger for the metals, and 15% smaller for N, than those imaged in a film that its authors modelled at that share (arXiv:2312.08645).", "wall_energy_mJ_per_m2": {"r²SCAN+rVV10": 292, "r²SCAN": 278, "PBEsol": 281, "LDA": 298, "HSE06": 277}, "mean_barrier_of_the_three_steps_in_both_directions_mJ_per_m2": {"r²SCAN+rVV10": 586, "r²SCAN": 585, "PBEsol": 539, "LDA": 567, "HSE06": 583}, "agreement": "The methods agree on the sign of the wall's energy, and span 7% of the largest value. The methods agree on the sign of the mean barrier to one step of the wall, and span 8% of the largest value.", "frame": "The wall lies in the xy plane, with the domain A above it and B below, and a step moves it upwards, so that B grows. From the non-polar parent, A's cations are shifted against its anions towards +x, and B's towards −x, and at a 90° wall both towards +z as well. A row is a line of atoms along x.", "steps": [{"band": 1, "cations_in_the_rows_that_reverse": {"Al": 8, "Ga": 4}, "barrier_upwards_and_downwards_eV": {"r²SCAN+rVV10": [3.381, 3.421], "r²SCAN": [3.384, 3.423], "PBEsol": [3.129, 3.167], "LDA": [3.245, 3.279], "HSE06": [3.367, 3.406]}}, {"band": 2, "cations_in_the_rows_that_reverse": {"Al": 8, "Ga": 4}, "barrier_upwards_and_downwards_eV": {"r²SCAN+rVV10": [3.473, 3.481], "r²SCAN": [3.475, 3.484], "PBEsol": [3.215, 3.221], "LDA": [3.329, 3.334], "HSE06": [3.455, 3.466]}}, {"band": 3, "cations_in_the_rows_that_reverse": {"Al": 8, "Ga": 4}, "barrier_upwards_and_downwards_eV": {"r²SCAN+rVV10": [3.504, 3.521], "r²SCAN": [3.503, 3.52], "PBEsol": [3.238, 3.252], "LDA": [3.35, 3.36], "HSE06": [3.475, 3.486]}}], "in_r²SCAN+rVV10": {"lattice_Å": {"a": 3.126, "c": 5.048}, "shift_between_the_domains_as_a_share_of_the_pure_host's": 1.035, "wall's_area_in_the_cell_Å2": 94.7, "pure_host's_wall_energy_mJ_per_m2": 257, "bonds_and_charges": {"about": "An ion's neighbours are the counter-ions within 1.27 times the mean of its three shortest bonds.", "in_a_single_domain": {"Al": {"ions_by_number_of_neighbours": {"4": 72}, "shortest_mean_longest_bond_Å": [1.875, 1.891, 1.912], "least_and_most_Bader_charge": [2.5, 2.5]}, "N": {"least_and_most_Bader_charge": [-2.5, -1.68]}, "Ga": {"ions_by_number_of_neighbours": {"4": 36}, "shortest_mean_longest_bond_Å": [1.924, 1.942, 1.963], "least_and_most_Bader_charge": [1.65, 1.67]}}, "within_2.9_Å_of_the_walls": {"Al": {"ions_by_number_of_neighbours": {"4": 32}, "shortest_mean_longest_bond_Å": [1.862, 1.885, 1.926], "least_and_most_Bader_charge": [2.5, 2.5]}, "N": {"least_and_most_Bader_charge": [-2.5, -1.7]}, "Ga": {"ions_by_number_of_neighbours": {"4": 16}, "shortest_mean_longest_bond_Å": [1.908, 1.936, 2.0], "least_and_most_Bader_charge": [1.66, 1.68]}}}}, "gap_on_the_k-mesh,_which_misses_Γ,_in_a_single_domain_and_with_the_walls_eV": {"r²SCAN+rVV10": [4.67, 4.61], "HSE06": [5.51, 5.44]}, "structure_in_r²SCAN+rVV10": {"about": "The atoms within 2.9 Å of the plane where the domains were joined, in Å.", "cell": [[10.097, 0.0, 0.0], [0.0, 9.379, 0.0], [-0.015, 1.562, 24.44]], "atoms": ["Al -0.371 6.246 -1.798", "N 2.806 6.287 -1.814", "Al -0.355 -0.015 -1.810", "N 2.736 -0.046 -1.848", "Al -0.384 3.147 -1.810", "N 2.830 3.138 -1.870", "Al 4.693 6.241 -1.809", "N 7.839 6.213 -1.838", "Ga 4.675 0.000 -1.798", "N 7.859 0.030 -1.797", "Al 4.716 3.136 -1.815", "N 7.818 3.134 -1.828", "Al 2.157 7.807 -0.946", "N 0.232 7.806 -0.936", "Ga 2.169 1.569 -0.989", "N 0.185 1.572 -0.984", "Ga 2.184 4.691 -0.952", "N 0.187 4.689 -0.918", "Ga 7.237 7.809 -0.948", "N 5.254 7.778 -0.913", "Al 7.244 1.578 -0.944", "N 5.320 1.597 -0.934", "Al 7.218 4.681 -0.954", "N 5.295 4.692 -0.948", "Al 0.337 7.808 0.956", "N 2.258 7.784 0.932", "Ga 0.288 1.564 0.960", "N 2.259 1.563 0.930", "Al 0.332 4.695 0.963", "N 2.242 4.720 0.979", "Al 5.380 7.809 0.964", "N 7.289 7.844 0.990", "Al 5.414 1.562 0.943", "N 7.339 1.568 0.947", "Al 5.386 4.696 0.938", "N 7.302 4.653 0.925", "Ga 2.884 9.373 1.817", "N -0.295 9.333 1.853", "Ga 2.878 3.127 1.830", "N -0.292 3.169 1.856", "Al 2.877 6.257 1.816", "N -0.231 6.254 1.834", "Al 7.913 9.391 1.823", "N 4.831 9.388 1.820", "Al 7.919 3.127 1.813", "N 4.818 3.123 1.781", "Ga 7.928 6.239 1.817", "N 4.775 6.246 1.821"]}, "run_times": ["r²SCAN+rVV10 relaxation of the unit cell, with starts or steps proposed by the learned potential PET-MAD, and its Berry phases (4 atoms): 26 s on 8 vCPUs (AMD EPYC).", "r²SCAN+rVV10 relaxations and elastic bands of a clean wall in the DFT code, with starts or steps proposed by the learned potential PET-MAD (36 atoms): 259 s on 8 vCPUs (AMD EPYC).", "r²SCAN+rVV10 single points, with a search for lower electronic states, 2 runs (36 to 216 atoms): 39 to 792 s each on 8 vCPUs (AMD EPYC).", "r²SCAN+rVV10 relaxations of the alloy's two single domains, in the DFT code, with starts or steps proposed by the learned potential PET-MAD (216 atoms): 290 s on 8 vCPUs (AMD EPYC).", "r²SCAN+rVV10 relaxations of the alloy with the wall at one place, in the DFT code, with starts or steps proposed by the learned potential PET-MAD, 5 runs (216 atoms): 197 to 223 s each on 8 vCPUs (AMD EPYC).", "r²SCAN+rVV10 elastic bands of one step of the wall, in the DFT code, with starts or steps proposed by the learned potential PET-MAD, 3 runs (216 atoms): 1,145 to 1,612 s each on 8 vCPUs (AMD EPYC).", "r²SCAN relaxation of the unit cell, with starts or steps proposed by the learned potential PET-MAD, and its Berry phases (4 atoms): 22 s on 8 vCPUs (AMD EPYC).", "r²SCAN single points, with a search for lower electronic states (216 atoms): 529 s on 8 vCPUs (AMD EPYC).", "PBEsol relaxation of the unit cell, with starts or steps proposed by the learned potential PET-MAD, and its Berry phases (4 atoms): 20 s on 8 vCPUs (AMD EPYC).", "PBEsol single points, with a search for lower electronic states (216 atoms): 348 s on 8 vCPUs (AMD EPYC).", "LDA relaxation of the unit cell, with starts or steps proposed by the learned potential PET-MAD, and its Berry phases (4 atoms): 17 s on 8 vCPUs (AMD EPYC).", "LDA single points, with a search for lower electronic states (216 atoms): 371 s on 8 vCPUs (AMD EPYC).", "HSE06 relaxation of the unit cell, with starts or steps proposed by the learned potential PET-MAD (4 atoms): 19 s on 8 vCPUs (AMD EPYC).", "HSE06 single points, with a search for lower electronic states (216 atoms): 154 s on one H100."]}